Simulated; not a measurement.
{"formula": "Ga2Te3", "space_group": "I4_1md", "property": "second-order optical susceptibility", "method": {"name": "r²SCAN perturbation theory to third order, for the electrons at low frequency with the ions held, on the structure from r²SCAN+rVV10", "program": "The DFT code, with our own scripts for the figures over directions", "known_error": "In our tests on CdTe, ZnGeP₂, GaAs and ZnO, whose gaps in r²SCAN are under 1.5 eV, the largest entries were 1.2, 1.2, 1.35 and 3.2 times those measured with infrared light (ZnO's by Zu et al., arXiv:2304.14532), and a smaller entry was far rougher."}, "notes": ["The response has local fields but no excitons, and keeps r²SCAN's own gap, which is about 1.4 eV on its k-mesh, though a mesh can miss the band edges.", "d is half of χ⁽²⁾, in Voigt's notation with x, y and z along a, b and c. Symmetry, and Kleinman's at low frequency, gives the entries that aren't listed, and all change sign in the inverted crystal.", "A powder's d is Kurtz and Perry's root mean square over orientations, which ignores phase matching. The largest d is a size, without its sign.", "The values leave out spin–orbit coupling.", "The remaining notes are on the crystal's structure and ground state.", "The gap in r²SCAN+rVV10 is typically 20 to 30% too narrow, by our tests.", "With spin–orbit coupling a gap in r²SCAN+rVV10 is usually too narrow, so it needn't be nearer the real one than the gap without."], "values": {"powder_d_pm_per_V": 7.47, "largest_d_with_pump_and_harmonic_polarised_alike_pm_per_V": 10.4, "light_polarised_for_that_d": "along c", "d_pm_per_V": {"d33": 10.4, "d31": -7.62}, "refractive_indices_for_light_polarised": {"across c": 2.727, "along c": 2.612}, "miller_ratio_pm_per_V": 0.031}, "structure": {"cell": {"a": 7.691, "c": 11.708}, "sites": [["Ga", "8b", 0, 0.2319, 0], ["Te", "4a", 0, 0, 0.6173], ["Te", "8b", 0, 0.2449, 0.2236]], "relaxed_in": "r²SCAN+rVV10", "starting_structure": "a calculated one from the Alexandria database"}, "ground_state": {"method": "r²SCAN+rVV10", "program": "dft", "energy_above_hull_meV_per_atom": 32, "magnetic_order": "none"}, "notes_on_the_results": {"notes": ["Miller's ratio is the powder's d over the cube of the mean linear susceptibility. The run bounds its own numerical error at 0.02 pm/V in an entry of d.", "The remaining notes are on the crystal's structure and ground state.", "The crystal lies 32 meV per atom above another structure of this formula, one from the Materials Project in space group Cc."]}, "run_times": {"this_property": ["r²SCAN DFPT Raman tensors and χ⁽²⁾ with their ground state (10 atoms, 3×3×3 k-mesh, 7×7×7 k-mesh for the density and further k-points of its own for the field's response): 10 min on 16 vCPUs (Intel Xeon)."]}}